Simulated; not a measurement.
{"material": "amorphous SiO₂/largely crystalline HfO₂ with an oxide layer of 75% Nb and 25% Ge", "family": "dipole layers between amorphous silica and largely crystalline hafnia", "design": {"dopant": "Ge", "codopant": "Nb", "share": 75}, "added_cations_1e14_per_cm2": {"Ge": 1.81, "Nb": 5.44}, "method": "Learned potentials made this structure. NEP89 quenched the two films, and PET-MAD relaxed them, and then, with every mass set to 25 u, melted the middle of the stack at 5000 K, held it at 3200 K for 4.5 ps, cooled it to 1400 K in 9 ps and then to 100 K, and relaxed it. r²SCAN at 500 eV (PAW, Γ point, dipole correction) then relaxed it for up to 12 steps, towards 0.12 eV/Å. Atoms tagged 0 stayed where the potentials put them, and those tagged 2 moved as one body. The undoped stacks' and crystalline oxides' values were calculated beforehand in the DFT code, with the same PAW files. A threshold shift is the vacuum step of a blank, which is the same stack with a layer of HfO₂, less this stack's.", "check_against_measurements": "This method missed its check: for six elements, differences between mean shifts were 0.32 V off, where 0.25 was allowed and predicting no change gives 0.44. That supports a large change's direction, and not its size. The other quantities are unchecked. No measured shift was compared for Ge. No measured shift was compared for Nb.", "limits": "There is no silicon channel, gate metal or fixed charge, and the layer was put at the interface by hand. The potentials have no explicit long-range electrostatics. PET-MAD's energies favour large dipoles more than r²SCAN's do, so it probably exaggerates differences between layers. The slab's free faces can set its gap. The melt's height is fixed by an assumed volume for each oxide, which the added thickness mostly repeats.", "note": "This is one small glass. Its step scatters from glass to glass by 0.6 to 1.2 V, depending on the layer, so only the mean of many is a prediction. A state's shares are as the DFT code divides it among the atoms, and another division would give other shares.", "zero_of_the_shifts": "The blank only adds HfO₂ to HfO₂, which should shift nothing, yet its vacuum step lies 0.26 ± 0.05 V from that of the stack with no layer, for an unknown cause. So the zero of these shifts is unsure by about that much, and those from the blank were mostly more negative than the measured ones. This layer's mean shift is negative from the blank and positive from the stack with no layer, so the calculation doesn't show which way it moves a threshold.", "threshold_shift_of_all_cells_V": {"mean": -0.16, "standard_error": 0.061, "cells": 126, "mean_from_the_stack_with_no_layer": 0.1}, "r2SCAN": {"vacuum_step_hafnia_less_silica_eV": -0.425, "slab_gap_eV": 2.758, "highest_filled_state_shares": {"O": 0.95, "Si": 0.0, "Hf": 0.05, "Nb": 0.0, "Ge": 0.0}, "lowest_empty_state_shares": {"O": 0.32, "Si": 0.0, "Hf": 0.02, "Nb": 0.65, "Ge": 0.02}, "threshold_shift_V": -1.068, "largest_force_left_eV_per_angstrom": 0.062, "dopants": {"Ge": {"effective_coordination_number": 4.39, "oxygen_bond_angstrom": 1.805, "share_of_its_oxygens_on_Si": 0.0, "share_of_its_oxygens_on_Hf": 0.78}, "Nb": {"effective_coordination_number": 4.82, "oxygen_bond_angstrom": 1.929, "share_of_its_oxygens_on_Si": 0.11, "share_of_its_oxygens_on_Hf": 0.67}}, "Si_O_Si_bridges": 46, "oxygens_on_one_Si": 4, "O_O_bonds": 0}, "HSE06_on_that_structure": {"vacuum_step_hafnia_less_silica_eV": -0.453, "slab_gap_eV": 3.8}, "structure_from_the_learned_potentials": {"cell_angstrom": [10.5, 10.5, 30.0], "elements": "O Si Si O O Si Si O O Si O O Si O O O O O Si O O O O O O O O O Si O O Si O O O Si Si O O O Si O O O Si O O Si O O Si Si Si O Si O O O O Si O O Si Si Si O Si Si O O O O Hf Hf O Hf Hf O O O Hf Hf O O O O O O O O O O Hf O O O Hf Hf Hf O O O O O O Hf O Hf O O O O O O O O O Hf Hf Hf O O O Hf O O O Hf O O Hf Hf Hf O O Hf O O Hf O O Hf O Hf O O Nb Ge Nb O O O O O Nb O O O O O O O O O Nb O O Ge Nb Nb O", "tags": "100010111110100100110000101010101110111100001000010111000110101000100110121112112212122212122221121221112221121211222221211111121211212222111122111111111111111111111111111", "positions_angstrom": [[10.465, 10.301, 10.544], [2.773, 7.508, 6.326], [5.548, 6.995, 7.13], [3.584, 1.217, 8.071], [2.709, 1.892, 10.31], [3.217, 6.475, 8.837], [10.488, 4.883, 10.769], [2.836, 3.083, 12.601], [4.278, 10.25, 10.336], [4.601, 10.136, 11.949], [8.28, 2.545, 9.43], [2.497, 7.604, 7.926], [2.402, 1.612, 13.182], [8.548, 8.969, 6.168], [0.393, 4.509, 6.905], [0.079, 9.567, 13.557], [6.854, 7.806, 7.642], [10.115, 5.268, 9.268], [3.979, 1.178, 9.621], [4.463, 8.646, 12.536], [9.142, 8.653, 8.739], [6.147, 5.694, 6.369], [2.276, 0.732, 5.939], [8.913, 0.657, 7.706], [1.259, 3.926, 10.701], [10.33, 0.14, 5.561], [0.932, 1.227, 12.546], [8.212, 4.478, 7.612], [10.376, 0.036, 12.2], [4.796, 1.503, 5.789], [9.186, 4.169, 11.406], [2.027, 4.667, 6.859], [2.873, 6.691, 10.392], [6.119, 0.058, 12.285], [5.278, 2.101, 9.993], [0.05, 9.358, 9.159], [5.362, 3.721, 9.798], [3.522, 0.54, 12.719], [7.236, 7.208, 17.267], [1.938, 8.126, 12.35], [6.69, 4.342, 7.069], [7.545, 0.778, 5.445], [4.416, 7.71, 6.174], [2.776, 3.269, 6.449], [7.443, 0.683, 11.644], [5.593, 3.934, 8.212], [2.401, 5.958, 5.891], [9.656, 5.201, 7.72], [9.346, 6.672, 7.11], [7.419, 2.292, 11.886], [8.824, 0.057, 6.173], [2.705, 3.35, 11.012], [1.51, 7.306, 11.036], [0.859, 8.141, 9.856], [1.202, 10.078, 6.266], [2.55, 5.073, 8.347], [4.798, 6.534, 8.491], [0.437, 6.206, 11.565], [3.972, 4.236, 10.458], [6.364, 1.635, 6.202], [6.663, 4.349, 10.524], [6.475, 1.238, 7.784], [7.928, 3.37, 10.8], [3.366, 1.736, 6.556], [7.773, 1.135, 8.768], [0.888, 9.844, 7.857], [3.204, 8.028, 13.35], [8.456, 7.984, 7.434], [6.737, 3.186, 5.957], [4.966, 2.326, 16.694], [7.498, 0.218, 10.069], [1.851, 8.677, 5.673], [1.198, 3.562, 20.327], [4.576, 2.139, 24.129], [8.804, 1.728, 20.089], [8.043, 3.516, 20.38], [0.889, 8.721, 20.449], [2.824, 0.991, 24.553], [7.885, 2.818, 15.514], [6.362, 9.774, 20.982], [2.822, 10.057, 23.026], [6.328, 10.055, 23.024], [6.832, 0.763, 17.345], [4.575, 3.392, 22.547], [10.226, 0.522, 16.411], [6.327, 8.682, 24.494], [9.825, 8.681, 24.505], [8.086, 8.644, 22.543], [3.641, 4.18, 15.313], [2.823, 6.243, 24.554], [2.765, 9.824, 20.846], [4.575, 0.668, 22.738], [9.823, 4.801, 23.03], [8.075, 5.92, 22.734], [6.326, 0.99, 24.552], [0.881, 2.055, 19.022], [4.627, 9.026, 20.129], [4.575, 7.39, 24.126], [3.111, 5.692, 18.946], [1.067, 8.644, 22.543], [8.077, 3.394, 22.546], [8.553, 9.677, 18.413], [2.937, 3.695, 17.984], [3.031, 0.972, 17.212], [1.074, 0.671, 22.737], [2.822, 4.803, 23.032], [4.574, 5.917, 22.74], [2.507, 0.665, 19.186], [5.0, 4.79, 18.751], [6.326, 3.432, 24.5], [4.627, 7.031, 19.584], [8.077, 0.671, 22.734], [0.42, 8.22, 16.516], [8.292, 9.136, 15.601], [1.074, 3.392, 22.55], [2.821, 8.683, 24.494], [6.325, 6.242, 24.553], [8.077, 2.138, 24.128], [6.325, 4.804, 23.029], [4.72, 3.344, 20.337], [4.576, 8.642, 22.543], [1.066, 5.005, 18.959], [0.796, 10.071, 18.946], [6.79, 3.055, 17.416], [9.697, 9.789, 20.98], [6.298, 4.459, 21.024], [9.844, 4.326, 20.876], [8.076, 7.39, 24.125], [7.39, 6.86, 20.272], [9.821, 3.43, 24.504], [8.036, 8.784, 20.331], [9.718, 0.948, 18.553], [1.072, 7.391, 24.127], [2.972, 2.198, 20.449], [9.822, 6.238, 24.555], [9.825, 10.052, 23.028], [9.825, 0.987, 24.555], [1.072, 5.918, 22.739], [3.398, 8.283, 16.62], [5.192, 9.58, 16.551], [2.4, 6.626, 17.253], [0.421, 6.749, 18.097], [2.825, 3.432, 24.505], [1.074, 2.137, 24.132], [9.062, 4.799, 14.597], [6.326, 4.701, 16.099], [7.145, 9.177, 17.178], [7.389, 4.297, 14.654], [9.708, 3.873, 16.236], [2.841, 8.731, 14.758], [2.446, 1.706, 14.769], [6.279, 8.683, 18.868], [6.183, 4.96, 13.584], [7.549, 4.712, 18.635], [6.44, 6.32, 18.812], [2.971, 4.69, 20.79], [8.972, 2.757, 17.668], [8.783, 0.251, 12.412], [4.782, 6.912, 16.098], [9.741, 5.484, 17.074], [0.945, 3.376, 16.091], [4.655, 0.515, 19.175], [3.669, 6.476, 13.635], [1.9, 7.219, 19.714], [4.764, 5.528, 14.857], [9.856, 7.648, 19.526], [6.312, 2.556, 19.364], [4.987, 0.672, 17.419], [2.845, 2.772, 16.395], [10.133, 9.501, 15.441], [3.303, 9.137, 18.4]]}, "structure_after_r2SCAN": {"cell_angstrom": [10.5, 10.5, 30.0], "elements": "O Si Si O O Si Si O O Si O O Si O O O O O Si O O O O O O O O O Si O O Si O O O Si Si O O O Si O O O Si O O Si O O Si Si Si O Si O O O O Si O O Si Si Si O Si Si O O O O Hf Hf O Hf Hf O O O Hf Hf O O O O O O O O O O Hf O O O Hf Hf Hf O O O O O O Hf O Hf O O O O O O O O O Hf Hf Hf O O O Hf O O O Hf O O Hf Hf Hf O O Hf O O Hf O O Hf O Hf O O Nb Ge Nb O O O O O Nb O O O O O O O O O Nb O O Ge Nb Nb O", "tags": "100010111110100100110000101010101110111100001000010111000110101000100110121112112212122212122221121221112221121211222221211111121211212222111122111111111111111111111111111", "positions_angstrom": [[10.43, 10.312, 10.504], [2.773, 7.508, 6.326], [5.548, 6.995, 7.13], [3.584, 1.217, 8.071], [2.702, 1.847, 10.294], [3.217, 6.475, 8.837], [10.486, 4.86, 10.764], [2.816, 2.983, 12.589], [4.305, 10.199, 10.272], [4.601, 10.052, 11.89], [8.28, 2.541, 9.426], [2.497, 7.604, 7.926], [2.379, 1.491, 13.121], [8.548, 8.969, 6.168], [0.393, 4.509, 6.905], [0.023, 9.388, 13.394], [6.854, 7.806, 7.642], [10.115, 5.268, 9.268], [3.986, 1.148, 9.614], [4.519, 8.552, 12.462], [9.142, 8.653, 8.739], [6.147, 5.694, 6.369], [2.276, 0.732, 5.939], [8.913, 0.657, 7.706], [1.247, 3.889, 10.703], [10.33, 0.14, 5.561], [0.886, 1.158, 12.538], [8.212, 4.478, 7.612], [10.334, -0.023, 12.164], [4.796, 1.503, 5.789], [9.178, 4.153, 11.39], [2.027, 4.667, 6.859], [2.866, 6.659, 10.384], [6.087, 0.056, 12.265], [5.276, 2.083, 9.99], [0.05, 9.358, 9.159], [5.348, 3.703, 9.796], [3.469, 0.416, 12.616], [7.251, 6.92, 17.083], [1.99, 8.075, 12.316], [6.69, 4.342, 7.069], [7.545, 0.778, 5.445], [4.416, 7.71, 6.174], [2.776, 3.269, 6.449], [7.416, 0.678, 11.638], [5.593, 3.934, 8.212], [2.401, 5.958, 5.891], [9.656, 5.201, 7.72], [9.346, 6.672, 7.11], [7.399, 2.29, 11.878], [8.824, 0.057, 6.173], [2.69, 3.298, 11.01], [1.505, 7.279, 11.023], [0.854, 8.138, 9.86], [1.202, 10.078, 6.266], [2.55, 5.073, 8.347], [4.798, 6.534, 8.491], [0.436, 6.181, 11.558], [3.955, 4.194, 10.464], [6.364, 1.635, 6.202], [6.654, 4.339, 10.505], [6.475, 1.238, 7.784], [7.915, 3.365, 10.792], [3.366, 1.736, 6.556], [7.773, 1.135, 8.768], [0.888, 9.844, 7.857], [3.273, 7.898, 13.278], [8.456, 7.984, 7.434], [6.737, 3.186, 5.957], [4.925, 2.061, 16.522], [7.484, 0.218, 10.062], [1.851, 8.677, 5.673], [1.136, 3.262, 20.127], [4.497, 1.812, 23.937], [8.699, 1.449, 19.863], [7.96, 3.235, 20.206], [0.815, 8.415, 20.258], [2.746, 0.664, 24.362], [7.829, 2.536, 15.303], [6.305, 9.45, 20.784], [2.744, 9.73, 22.834], [6.249, 9.728, 22.832], [6.784, 0.493, 17.184], [4.496, 3.065, 22.356], [10.164, 0.234, 16.238], [6.248, 8.356, 24.302], [9.747, 8.355, 24.314], [8.007, 8.317, 22.351], [3.599, 3.996, 15.297], [2.744, 5.917, 24.363], [2.687, 9.511, 20.668], [4.496, 0.341, 22.547], [9.744, 4.475, 22.838], [7.996, 5.593, 22.543], [6.247, 0.664, 24.36], [0.81, 1.753, 18.838], [4.56, 8.729, 19.978], [4.496, 7.063, 23.934], [3.057, 5.41, 18.785], [0.988, 8.317, 22.351], [7.999, 3.067, 22.354], [8.469, 9.392, 18.241], [2.955, 3.3, 18.028], [3.007, 0.69, 17.069], [0.995, 0.344, 22.545], [2.743, 4.476, 22.841], [4.495, 5.59, 22.548], [2.437, 0.376, 19.034], [4.966, 4.553, 18.514], [6.248, 3.105, 24.309], [4.549, 6.75, 19.418], [7.998, 0.344, 22.542], [0.349, 7.92, 16.316], [8.216, 8.856, 15.412], [0.995, 3.066, 22.358], [2.742, 8.356, 24.302], [6.246, 5.915, 24.361], [7.998, 1.811, 23.936], [6.246, 4.477, 22.838], [4.616, 3.034, 20.118], [4.497, 8.316, 22.351], [1.004, 4.693, 18.744], [0.728, 9.779, 18.77], [6.755, 2.786, 17.242], [9.622, 9.481, 20.782], [6.185, 4.135, 20.826], [9.777, 4.015, 20.679], [7.998, 7.063, 23.934], [7.306, 6.533, 20.091], [9.742, 3.103, 24.312], [7.98, 8.455, 20.146], [9.648, 0.652, 18.372], [0.993, 7.064, 23.935], [2.874, 1.872, 20.342], [9.743, 5.911, 24.363], [9.746, 9.725, 22.836], [9.746, 0.66, 24.363], [0.994, 5.592, 22.547], [3.357, 8.008, 16.514], [5.145, 9.311, 16.406], [2.346, 6.335, 17.081], [0.348, 6.434, 17.905], [2.746, 3.106, 24.313], [0.995, 1.81, 23.94], [9.038, 4.5, 14.388], [6.324, 4.456, 15.926], [7.072, 8.881, 17.008], [7.356, 4.024, 14.471], [9.677, 3.575, 16.035], [2.881, 8.583, 14.679], [2.456, 1.5, 14.7], [6.199, 8.35, 18.67], [6.126, 4.715, 13.443], [7.511, 4.416, 18.462], [6.377, 6.044, 18.605], [2.901, 4.394, 20.604], [8.929, 2.461, 17.44], [8.755, 0.246, 12.397], [4.782, 6.639, 16.048], [9.66, 5.177, 16.876], [0.957, 3.141, 16.012], [4.601, 0.226, 19.03], [3.714, 6.339, 13.539], [1.812, 6.912, 19.523], [4.752, 5.298, 14.763], [9.776, 7.341, 19.329], [6.219, 2.273, 19.152], [4.949, 0.41, 17.276], [2.823, 2.525, 16.328], [10.05, 9.217, 15.273], [3.227, 8.86, 18.258]]}, "run_times": ["melt and quench of 2 cells with the learned potential PET-MAD, 64 runs (171 atoms): 3,231 to 6,951 s each on 4 vCPUs (AMD EPYC).", "r²SCAN relaxation, 127 runs (171 atoms): 97 to 907 s each on 16 vCPUs (AMD EPYC, Intel Xeon).", "HSE06 single point, 4 runs (171 atoms): 388 to 1,281 s each on 16 vCPUs (AMD EPYC, Intel Xeon)."]}